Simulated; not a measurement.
{"material": "amorphous Si₅₁Y₄₂Sc₇ oxynitride with 27% N", "family": "silicate, aluminate and oxynitride glasses", "design": {"Al": 0, "Mg": 0, "Sr": 0, "La": 0, "Y": 42, "Sc": 7, "Ta": 0, "Ti": 0, "nitrogen": 27}, "nominal_atomic_percent": {"Si": 20.03, "Y": 16.5, "Sc": 2.75, "O": 44.33, "N": 16.4}, "method": "A learned potential (a NEP fitted to r²SCAN) cooled 16 melts of about 401 atoms from 3889 K at 7 K/ps in LAMMPS. Anions were kept from pairing in the melts, and any percentage of N in the name is of the anions. The densities and neighbours are the potential's, at 300 K, over the 16 that stayed amorphous. The mean coordination counts the anions around a cation, which lie within 2.75 Å of Sc, 2.1 Å of Si and 3 Å of Y, or 0.1 Å more for nitrogen. The neighbours are counted in the same way. The rest are means over small cells, which the potential quenched faster. r²SCAN in the DFT code relaxed the atoms without spin, in a cell whose volume the potential had set, and HSE06 was run on the result. A gap lies between a cell's highest filled and lowest empty levels at Γ, so tail and defect states count. The formation energy is from the elements' crystals and O₂ and N₂ molecules, with no correction. The quench is many orders of magnitude faster than any real melt's, and the glass has no hydrogen or pores, so a deposited film may be denser or lighter. This composition may crystallise, unmix or lose nitrogen when it is really melted.", "check_against_measurements": {"summary": "This method's density was compared with 56 measurements on bulk silicate, aluminate and oxynitride glasses, of which 23 were new after the potential's last refit. It was 4% low on average and 11% low at worst, in the only glass with Ta, and a change between two glasses was off by 3.7% (root mean square). Only one glass had Ti, and every one with nitrogen also had Mg, Sr, Sc, Y or La. The number density is the same quantity over the known mean mass, so it has the same errors. No deposited film was compared, and nor was any gap, formation energy or coordination number.", "properties": {"density": {"bar": "met", "least_change_taken_as_resolved": "8%"}, "number density": {"bar": "met", "least_change_taken_as_resolved": "8%"}}}, "density_g_per_cm3": {"mean": 3.928, "standard_error": 0.012}, "atoms_per_nm3": {"mean": 76.528, "standard_error": 0.198}, "mean_coordination": {"mean": 5.227, "standard_error": 0.014}, "formation_energy_ev_per_atom": {"mean": -2.802, "standard_error": 0.007}, "r2scan_gap_ev": {"mean": 3.572, "standard_error": 0.096}, "hse06_gap_ev": {"mean": 4.536, "standard_error": 0.087}, "each_glass_density_g_per_cm3": [3.939, 3.918, 3.991, 3.866, 3.954, 3.847, 3.875, 3.964, 3.908, 3.874, 3.94, 3.948, 3.95, 3.955, 3.913, 4.012], "neighbours": {"Sc": {"O": {"number": 4.381, "distance_angstrom": 2.165}, "N": {"number": 1.295, "distance_angstrom": 2.261}}, "Si": {"O": {"number": 2.312, "distance_angstrom": 1.654}, "N": {"number": 1.691, "distance_angstrom": 1.721}}, "Y": {"O": {"number": 5.207, "distance_angstrom": 2.376}, "N": {"number": 1.431, "distance_angstrom": 2.505}}}, "small_cells": {"asked": 6, "relaxed": 6, "with_hse06": 6, "whose_relaxation_ended_early": 0, "with_crystalline_order": 0}, "run_times": ["a learned potential's quench at 7 K/ps in LAMMPS, 4 melts to a run, 4 runs (400 to 402 atoms): 4,094 to 4,997 s each on 4 vCPUs (AMD EPYC).", "a learned potential's quench of 6 small cells in LAMMPS (79 atoms): 259 s on 4 vCPUs (AMD EPYC).", "r²SCAN relaxation, 6 runs (79 atoms): 24 to 37 s each on 16 vCPUs (AMD EPYC, Intel Xeon).", "r²SCAN single point, 6 runs (79 atoms): 6 to 15 s each on 16 vCPUs (AMD EPYC, Intel Xeon).", "HSE06 single point, 6 runs (79 atoms): 13 to 27 s each on 16 vCPUs (AMD EPYC, Intel Xeon)."]}